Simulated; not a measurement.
{"series": "added Cl (2 for each (1×1) cell), on bare (111) faces of the class: group IV", "what_changes": "the material, and with it the slab's cell and thickness", "about": "These values are gathered from the members' own records, and the series may have further members that aren't given here. A pair of members is compared in the methods that have both. The methods disagree on it if two put it in opposite orders, each by more than any stated margin, and it's otherwise too close to tell if one is within that margin. Signs are counted likewise. A percentage is null where the mean size is within the margin. Agreement between methods doesn't show that they're right.", "quantities": [{"quantity": "the mean energy of 1/2 Cl₂(g) → Cl(surface), in eV", "methods_and_checks": ["r²SCAN+rVV10, on the lowest structures that a search on learned potentials and DFT's relaxations found. A mean or a change counts from the starting surface. RPBE, rev-vdW-DF2 and HSE06 are single points on the r²SCAN+rVV10 structures and lattice, and of those only rev-vdW-DF2 has dispersion. The cell keeps the untreated lattice, so a modified layer can be strained. Energies have no zero-point, thermal or spin–orbit terms, and none is a barrier. Against measurements, r²SCAN+rVV10 overbound atoms on metals by a mean 12% of their bonds (28% for halogens), where RPBE erred by 5%, and its shifts of levels were off by 38%. Both missed our marks. No binding energy was checked on a semiconductor."], "members": [{"member": "bare Ge(111), with adatoms and rest atoms (2×2), at 14.4 per nm²", "note": "Back bonds broken in the cell: 14. Added atoms that lie beneath a neighbour: 0. Atoms other than H, N, O, S and halogens that lie over 1.2 Å from the starting places that they best match: 7 Ge (up to 5.6 Å; 3 lifted by over 1.5 Å, and at most 4.8). New bonds among the surface's own atoms: 2 Ge–Ge.", "r²SCAN+rVV10": -1.67, "RPBE": -1.2, "rev-vdW-DF2": -1.5, "HSE06": -1.44}, {"member": "bare Si(111), with adatoms and rest atoms (2×2), at 15.6 per nm²", "note": "Back bonds broken in the cell: 19. Added atoms that lie beneath a neighbour: 0. Atoms other than H, N, O, S and halogens that lie over 1.2 Å from the starting places that they best match: 7 Si (up to 5.8 Å; 4 lifted by over 1.5 Å, and at most 4.2). New bonds among the surface's own atoms: 7 Si–Si.", "r²SCAN+rVV10": -2.05, "RPBE": -1.59, "rev-vdW-DF2": -1.89, "HSE06": -1.85}], "agreement": {"margin": 0.03, "all methods": {"on_each_member's_sign": {"agree": 2, "disagree": 0}, "on_each_pair's_order": {"agree": 1, "disagree": 0}}, "RPBE against r²SCAN+rVV10": {"on_each_member's_sign": {"agree": 2, "disagree": 0}, "on_each_pair's_order": {"agree": 1, "disagree": 0}, "mean_difference": 0.465, "mean_absolute_difference_as_percent_of_the_mean_size": 25.0, "mean_absolute_difference_in_changes_between_members_as_percent_of_their_mean_size": 2.6}, "rev-vdW-DF2 against r²SCAN+rVV10": {"on_each_member's_sign": {"agree": 2, "disagree": 0}, "on_each_pair's_order": {"agree": 1, "disagree": 0}, "mean_difference": 0.165, "mean_absolute_difference_as_percent_of_the_mean_size": 8.9, "mean_absolute_difference_in_changes_between_members_as_percent_of_their_mean_size": 2.6}, "HSE06 against r²SCAN+rVV10": {"on_each_member's_sign": {"agree": 2, "disagree": 0}, "on_each_pair's_order": {"agree": 1, "disagree": 0}, "mean_difference": 0.215, "mean_absolute_difference_as_percent_of_the_mean_size": 11.6, "mean_absolute_difference_in_changes_between_members_as_percent_of_their_mean_size": 7.9}}}, {"quantity": "the rise of the vacuum level over the slab's inside, in eV", "methods_and_checks": ["r²SCAN+rVV10, on the lowest structures that a search on learned potentials and DFT's relaxations found. A mean or a change counts from the starting surface. RPBE, rev-vdW-DF2 and HSE06 are single points on the r²SCAN+rVV10 structures and lattice, and of those only rev-vdW-DF2 has dispersion. The cell keeps the untreated lattice, so a modified layer can be strained. Energies have no zero-point, thermal or spin–orbit terms, and none is a barrier. Against measurements, r²SCAN+rVV10 overbound atoms on metals by a mean 12% of their bonds (28% for halogens), where RPBE erred by 5%, and its shifts of levels were off by 38%. Both missed our marks. No binding energy was checked on a semiconductor. A rebuilt layer's shift of levels depends on the structure that its search ended in, which all the methods share. In 76 such layers a second search moved it by a mean 22% (0.24 eV) in r²SCAN+rVV10, and by up to 2 eV, with a change of sign. It moved 78 plain overlayers' shifts by a mean 4%, and seven of those by 0.05 to 0.5 eV."], "members": [{"member": "bare Ge(111), with adatoms and rest atoms (2×2), at 14.4 per nm²", "r²SCAN+rVV10": 1.68, "RPBE": 1.72, "rev-vdW-DF2": 1.72, "HSE06": 1.83}, {"member": "bare Si(111), with adatoms and rest atoms (2×2), at 15.6 per nm²", "r²SCAN+rVV10": 1.01, "RPBE": 0.99, "rev-vdW-DF2": 1.02, "HSE06": 1.18}], "agreement": {"margin": 0.03, "all methods": {"on_each_member's_sign": {"agree": 2, "disagree": 0}, "on_each_pair's_order": {"agree": 1, "disagree": 0}}, "RPBE against r²SCAN+rVV10": {"on_each_member's_sign": {"agree": 2, "disagree": 0}, "on_each_pair's_order": {"agree": 1, "disagree": 0}, "mean_difference": 0.01, "mean_absolute_difference_as_percent_of_the_mean_size": 2.2, "mean_absolute_difference_in_changes_between_members_as_percent_of_their_mean_size": 9.0}, "rev-vdW-DF2 against r²SCAN+rVV10": {"on_each_member's_sign": {"agree": 2, "disagree": 0}, "on_each_pair's_order": {"agree": 1, "disagree": 0}, "mean_difference": 0.025, "mean_absolute_difference_as_percent_of_the_mean_size": 1.9, "mean_absolute_difference_in_changes_between_members_as_percent_of_their_mean_size": 4.5}, "HSE06 against r²SCAN+rVV10": {"on_each_member's_sign": {"agree": 2, "disagree": 0}, "on_each_pair's_order": {"agree": 1, "disagree": 0}, "mean_difference": 0.16, "mean_absolute_difference_as_percent_of_the_mean_size": 11.9, "mean_absolute_difference_in_changes_between_members_as_percent_of_their_mean_size": 3.0}}}]}